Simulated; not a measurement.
{"series": "The ions of Ti(NMe2)₄₋ₙ(OH)ₙ, in the gas", "what_changes": "the number of NMe2 ligands that OH replaces, n", "about": "These values are gathered from the members' own records, and the series may have further members that aren't given here. A pair of members is compared in the methods that have both. The methods disagree on it if two put it in opposite orders, each by more than any stated margin, and it's otherwise too close to tell if one is within that margin. Signs are counted likewise. A percentage is null where the mean size is within the margin. Agreement between methods doesn't show that they're right.", "quantities": [{"quantity": "the vertical ionisation energy, in eV", "methods_and_checks": ["Single points in PySCF, in a triple-zeta basis with diffuse functions (quadruple zeta for CCSD(T)), on ωB97X-D3(BJ) structures, with a shared spin–orbit shift and, unless the value is vertical, zero-point energy. A member may never have been made. The check that follows covers only the members that are marked as within it. On 24 measured vertical ionisation energies of transition metals' compounds (d⁰ and d¹⁰ halides and oxides, metallocenes and two carbonyls), ωB97M-V is off by a mean of 0.22 eV (2.3%), which passes the limit of 5% that was set beforehand, as do its trends."], "members": [{"member": "Ti(NMe2)4", "note": "In the reference determinant of B2GP-PLYP-D3(BJ), Ti(NMe2)4⁺ at the neutral's structure is a mixture of spins (⟨S²⟩ is 0.96, against 0.75 for a pure doublet), which makes B2GP-PLYP-D3(BJ) less sure.", "ωB97M-V": 7.5, "PBE0-D3(BJ)": 7.12, "r²SCAN-D4": 6.79, "B2GP-PLYP-D3(BJ)": 7.41}, {"member": "Ti(NMe2)2(OH)2", "ωB97M-V": 7.96, "PBE0-D3(BJ)": 7.72, "r²SCAN-D4": 7.5, "B2GP-PLYP-D3(BJ)": 7.92}, {"member": "Ti(NMe2)(OH)3", "ωB97M-V": 8.38, "PBE0-D3(BJ)": 8.24, "r²SCAN-D4": 8.11, "B2GP-PLYP-D3(BJ)": 8.4, "CCSD(T)": 8.51}, {"member": "Ti(OH)4", "ωB97M-V": 11.43, "PBE0-D3(BJ)": 11.03, "r²SCAN-D4": 10.61, "B2GP-PLYP-D3(BJ)": 11.45, "CCSD(T)": 11.48}], "agreement": {"margin": 0.05, "all methods": {"on_each_member's_sign": {"agree": 4, "disagree": 0}, "on_each_pair's_order": {"agree": 6, "disagree": 0}}, "PBE0-D3(BJ) against ωB97M-V": {"on_each_member's_sign": {"agree": 4, "disagree": 0}, "on_each_pair's_order": {"agree": 6, "disagree": 0}, "mean_difference": -0.29, "mean_absolute_difference_as_percent_of_the_mean_size": 3.3, "mean_absolute_difference_in_changes_between_members_as_percent_of_their_mean_size": 7.5}, "r²SCAN-D4 against ωB97M-V": {"on_each_member's_sign": {"agree": 4, "disagree": 0}, "on_each_pair's_order": {"agree": 6, "disagree": 0}, "mean_difference": -0.565, "mean_absolute_difference_as_percent_of_the_mean_size": 6.4, "mean_absolute_difference_in_changes_between_members_as_percent_of_their_mean_size": 15.6}, "B2GP-PLYP-D3(BJ) against ωB97M-V": {"on_each_member's_sign": {"agree": 4, "disagree": 0}, "on_each_pair's_order": {"agree": 6, "disagree": 0}, "mean_difference": -0.0225, "mean_absolute_difference_as_percent_of_the_mean_size": 0.5, "mean_absolute_difference_in_changes_between_members_as_percent_of_their_mean_size": 3.2}, "CCSD(T) against ωB97M-V": {"on_each_member's_sign": {"agree": 2, "disagree": 0}, "on_each_pair's_order": {"agree": 1, "disagree": 0}, "mean_difference": 0.09, "mean_absolute_difference_as_percent_of_the_mean_size": 0.9, "mean_absolute_difference_in_changes_between_members_as_percent_of_their_mean_size": 2.6}}}, {"quantity": "the adiabatic ionisation energy, in eV", "methods_and_checks": ["Single points in PySCF, in a triple-zeta basis with diffuse functions (quadruple zeta for CCSD(T)), on ωB97X-D3(BJ) structures, with a shared spin–orbit shift and, unless the value is vertical, zero-point energy. A member may never have been made. Each ion has the lowest form that any start reached. Other isomers weren't searched for, and may lie lower. The check that follows covers only the members that are marked as within it. On 23 measured adiabatic ionisation energies of transition metals' compounds (small oxides, carbonyls, Cp compounds and three monofluorides), ωB97M-V is off by a mean of 0.22 eV (2.9%), which passes the limit of 5% that was set beforehand, as do its trends."], "members": [{"member": "Ti(NMe2)4", "ωB97M-V": 6.81, "PBE0-D3(BJ)": 6.64, "r²SCAN-D4": 6.5, "B2GP-PLYP-D3(BJ)": 6.71}, {"member": "Ti(NMe2)2(OH)2", "note": "In the reference determinant of B2GP-PLYP-D3(BJ), Ti(NMe2)2(OH)2⁺ is a mixture of spins (⟨S²⟩ is 0.99, against 0.75 for a pure doublet), which makes B2GP-PLYP-D3(BJ) less sure.", "ωB97M-V": 7.02, "PBE0-D3(BJ)": 6.81, "r²SCAN-D4": 6.69, "B2GP-PLYP-D3(BJ)": 7.11}, {"member": "Ti(NMe2)(OH)3", "ωB97M-V": 7.49, "PBE0-D3(BJ)": 7.39, "r²SCAN-D4": 7.32, "B2GP-PLYP-D3(BJ)": 7.51, "CCSD(T)": 7.61}, {"member": "Ti(OH)4", "ωB97M-V": 10.37, "PBE0-D3(BJ)": 10.25, "r²SCAN-D4": 10.19, "B2GP-PLYP-D3(BJ)": 10.34, "CCSD(T)": 10.42}], "agreement": {"margin": 0.05, "all methods": {"on_each_member's_sign": {"agree": 4, "disagree": 0}, "on_each_pair's_order": {"agree": 6, "disagree": 0}}, "PBE0-D3(BJ) against ωB97M-V": {"on_each_member's_sign": {"agree": 4, "disagree": 0}, "on_each_pair's_order": {"agree": 6, "disagree": 0}, "mean_difference": -0.15, "mean_absolute_difference_as_percent_of_the_mean_size": 1.9, "mean_absolute_difference_in_changes_between_members_as_percent_of_their_mean_size": 3.4}, "r²SCAN-D4 against ωB97M-V": {"on_each_member's_sign": {"agree": 4, "disagree": 0}, "on_each_pair's_order": {"agree": 6, "disagree": 0}, "mean_difference": -0.247, "mean_absolute_difference_as_percent_of_the_mean_size": 3.1, "mean_absolute_difference_in_changes_between_members_as_percent_of_their_mean_size": 5.5}, "B2GP-PLYP-D3(BJ) against ωB97M-V": {"on_each_member's_sign": {"agree": 4, "disagree": 0}, "on_each_pair's_order": {"agree": 6, "disagree": 0}, "mean_difference": -0.005, "mean_absolute_difference_as_percent_of_the_mean_size": 0.8, "mean_absolute_difference_in_changes_between_members_as_percent_of_their_mean_size": 5.6}, "CCSD(T) against ωB97M-V": {"on_each_member's_sign": {"agree": 2, "disagree": 0}, "on_each_pair's_order": {"agree": 1, "disagree": 0}, "mean_difference": 0.085, "mean_absolute_difference_as_percent_of_the_mean_size": 1.0, "mean_absolute_difference_in_changes_between_members_as_percent_of_their_mean_size": 2.4}}}, {"quantity": "the adiabatic electron affinity, in eV", "methods_and_checks": ["Single points in PySCF, in a triple-zeta basis with diffuse functions (quadruple zeta for CCSD(T)), on ωB97X-D3(BJ) structures, with a shared spin–orbit shift and, unless the value is vertical, zero-point energy. A member may never have been made. Each ion has the lowest form that any start reached. Other isomers weren't searched for, and may lie lower. The check that follows covers only the members that are marked as within it. On 36 measured adiabatic electron affinities of transition metals' compounds (mostly oxides and carbonyls, with only two halides), ωB97M-V is off by a mean of 0.20 eV (9.8%), which passes the limit of 12% that was set beforehand, as do its trends."], "members": [{"member": "Ti(NMe2)4", "ωB97M-V": 0.54, "PBE0-D3(BJ)": 0.37, "r²SCAN-D4": 0.13, "B2GP-PLYP-D3(BJ)": 0.12}, {"member": "Ti(NMe2)2(OH)2", "ωB97M-V": 0.48, "PBE0-D3(BJ)": 0.3, "r²SCAN-D4": 0.04, "B2GP-PLYP-D3(BJ)": 0.16}, {"member": "Ti(NMe2)(OH)3", "ωB97M-V": 0.52, "PBE0-D3(BJ)": 0.34, "r²SCAN-D4": 0.07, "B2GP-PLYP-D3(BJ)": 0.27, "CCSD(T)": 0.32}, {"member": "Ti(OH)4", "ωB97M-V": 0.51, "PBE0-D3(BJ)": 0.31, "r²SCAN-D4": 0.03, "B2GP-PLYP-D3(BJ)": 0.32, "CCSD(T)": 0.36}], "agreement": {"margin": 0.05, "all methods": {"on_each_member's_sign": {"agree": 2, "disagree": 0, "too_close_to_tell": 2}, "on_each_pair's_order": {"agree": 0, "disagree": 2, "too_close_to_tell": 4}}, "PBE0-D3(BJ) against ωB97M-V": {"on_each_member's_sign": {"agree": 4, "disagree": 0}, "on_each_pair's_order": {"agree": 1, "disagree": 0, "too_close_to_tell": 5}, "mean_difference": -0.182, "mean_absolute_difference_as_percent_of_the_mean_size": 35.6, "mean_absolute_difference_in_changes_between_members_as_percent_of_their_mean_size": null}, "r²SCAN-D4 against ωB97M-V": {"on_each_member's_sign": {"agree": 2, "disagree": 0, "too_close_to_tell": 2}, "on_each_pair's_order": {"agree": 1, "disagree": 0, "too_close_to_tell": 5}, "mean_difference": -0.445, "mean_absolute_difference_as_percent_of_the_mean_size": 86.8, "mean_absolute_difference_in_changes_between_members_as_percent_of_their_mean_size": null}, "B2GP-PLYP-D3(BJ) against ωB97M-V": {"on_each_member's_sign": {"agree": 4, "disagree": 0}, "on_each_pair's_order": {"agree": 0, "disagree": 0, "too_close_to_tell": 6}, "mean_difference": -0.295, "mean_absolute_difference_as_percent_of_the_mean_size": 57.6, "mean_absolute_difference_in_changes_between_members_as_percent_of_their_mean_size": null}, "CCSD(T) against ωB97M-V": {"on_each_member's_sign": {"agree": 2, "disagree": 0}, "on_each_pair's_order": {"agree": 0, "disagree": 0, "too_close_to_tell": 1}, "mean_difference": -0.175, "mean_absolute_difference_as_percent_of_the_mean_size": 34.0, "mean_absolute_difference_in_changes_between_members_as_percent_of_their_mean_size": null}}}, {"quantity": "the peak of the total cross section for ionisation by electrons, in Å²", "methods_and_checks": ["The binary-encounter-Bethe (BEB) model, on PySCF's Hartree–Fock orbitals with its threshold moved to DFT's ionisation energy, or on G₀W₀'s levels from ωB97X-D3(BJ). Both have core potentials beyond Ne. On 1 measured peak cross section of a transition metal's compound, BEB on Hartree–Fock's levels is off by 0.30 Å² (2.0%), but that is too few to judge."], "members": [{"member": "Ti(NMe2)4", "BEB on Hartree–Fock's levels": 35.1, "BEB on G₀W₀'s levels": 40.3}, {"member": "Ti(NMe2)2(OH)2", "BEB on Hartree–Fock's levels": 22.1, "BEB on G₀W₀'s levels": 25.7}, {"member": "Ti(NMe2)(OH)3", "BEB on Hartree–Fock's levels": 16.0, "BEB on G₀W₀'s levels": 18.7}, {"member": "Ti(OH)4", "BEB on Hartree–Fock's levels": 10.4, "BEB on G₀W₀'s levels": 11.9}], "agreement": {"BEB on G₀W₀'s levels against BEB on Hartree–Fock's levels": {"on_each_member's_sign": {"agree": 4, "disagree": 0}, "on_each_pair's_order": {"agree": 6, "disagree": 0}, "mean_difference": 3.25, "mean_absolute_difference_as_percent_of_the_mean_size": 15.6, "mean_absolute_difference_in_changes_between_members_as_percent_of_their_mean_size": 15.0}}}, {"quantity": "the mean static electronic polarisability, in Å³", "methods_and_checks": ["ωB97M-V without its VV10 term, in PySCF, with all electrons in x2c-TZVPPall and diffuse functions. The polarisability is the electronic part alone, from the dipole in small static fields. The check that follows covers only the members that are marked as within it. On 16 measured polarisabilities (of hydrides, halides, three metallocenes and OsO4), ωB97M-V is off by a mean of 0.31 Å³ (3.6%), which passes the limit of 6% that was set beforehand, as do its trends."], "members": [{"member": "Ti(NMe2)4", "ωB97M-V": 27.4}, {"member": "Ti(NMe2)2(OH)2", "ωB97M-V": 17.8}, {"member": "Ti(NMe2)(OH)3", "ωB97M-V": 12.9}, {"member": "Ti(OH)4", "ωB97M-V": 8.0}]}]}